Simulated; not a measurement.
{"material": "amorphous La₀.₈Zr₀.₂O₁.₆ on Si₃Ge", "family": "amorphous insulators on silicon, germanium and other cubic channels", "design": {"channel": "Si3Ge", "host": "La", "guest": "Zr", "share": 0.2, "nitrogen": 0}, "what": "one periodic stack of amorphous La₀.₈Zr₀.₂O₁.₆ and Si₃Ge(001), with two interfaces", "formula": "La32Zr8Ge24O80Si64", "method": "A stack is periodic, with two abrupt interfaces on Si₃Ge(001), and has no native oxide, interlayer, hydrogen or fixed charge. The insulator has just enough extra anions to take the electrons of the faces' cut bonds. The channel is an unstrained, ordered cell of eight atoms, and not a random alloy. The insulator was melted and quenched between the faces by the learned potential PET-MAD, with every mass set to 25 u, under restraints that keep the channel whole, its back bonds free of anions, the anions apart and the film unpolarised. Then r²SCAN relaxed it for up to about eight steps at one k-point, with the channel's inner planes held, and lined up the two sides by the potentials at their atoms. The insulator's edges are medians over 6 cells of the glass alone, which PET-MAD quenched and r²SCAN relaxed. They are from PBE0 with 1/ε∞ of exact exchange, in one snapshot of PET-MAD's zero-point and 300 K vibrations. The channel's edges are HSE06's at r²SCAN's lattice, with the valence edge raised as spin–orbit coupling raises r²SCAN's. The code is our DFT code, but for the channel's lattice and spin–orbit shift and the glass's ε∞, which are VASP's.", "check_against_measurements": {"summary": "This method failed its check, against internal photoemission from one group on 12 channels and photoemission from seven groups on silicon. Between channels, a change in the insulator's conduction edge over the channel's valence edge was 0.68 eV off (root mean square), where 0.5 was allowed and predicting no change gives 0.70. A change of insulator was 0.69 eV off for electrons, against 0.64, and 0.87 for holes, against 0.92. Without silica, both were about twice as far off as predicting no change. Against internal photoemission, the conduction edges of insulators other than silica lay 0.5 eV too low on silicon, on average, and 0.5 eV too high on germanium. Barriers for holes were 0.7 eV too high on average, and Al₂O₃'s and HfO₂'s on silicon 0.9 to 2.3 eV too high. Nine of the alloy channels weren't compared, SiGe among them. The channel's gap, which the barrier for electrons subtracts, is unchecked, as are the density, the permittivity and the bonds.", "properties": {}}, "caveats": ["The potential feels no long-range field, and it sets where the ions near the interface end up, and so the interface's dipole. Melting eight pairs again in r²SCAN moved their mean barriers by up to 0.7 eV, and the standard errors leave that out.", "A stack has a gap if r²SCAN gives it over 0.3 eV at its one k-point. The others are averaged in, and the mean is unsound if they are the majority.", "By our own rule, a cell is partly crystallised if its cations' strongest Bragg peak is over half a perfect crystal's. Glassy ones have 0.15 to 0.4 of it, and some lie between.", "The hybrid's gaps of these glasses can miss those of real films by about 2 eV either way. Silica's is 9.9 eV against a measured 8.9 (Afanas'ev and Stesmans, 2000)."], "against_photoemission": "This very pair wasn't compared. In the check's AlLaO₃ on Si, the insulator's conduction edge over the channel's valence edge is within 0.1 eV of one group's measured value, and the barrier for holes is 0.36 eV above what follows from that group's gap of the insulator. In the check's LaLuO₃ on Si, the insulator's conduction edge over the channel's valence edge is 0.12 eV below one group's measured value, and the barrier for holes is 0.21 eV above what follows from that group's gap of the insulator. In the check's LaScO₃ on Si, the insulator's conduction edge over the channel's valence edge is 0.18 eV below one group's measured value, and the barrier for holes is within 0.1 eV of what follows from that group's gap of the insulator. This design may miss by another amount.", "this_stack": {"electron_barrier_ev": 1.823, "hole_barrier_ev": 2.736, "r2scan_gap_at_one_k_point_ev": 1.005}, "mean_of_all_stacks": {"electron_barrier_ev": 2.069, "hole_barrier_ev": 2.49, "percent_with_a_gap": 100.0}, "partly_crystallised": false, "strongest_bragg_peak_of_the_cations": 0.263, "mean_atom_of_the_channel_faces": {"bonds_to_insulator_anions": 2.0, "bonds_to_insulator_cations": 0.0, "bonds_along_the_face": 0.0, "share_with_under_four_bonds": 0.0}, "largest_force_left_ev_angstrom": 0.076, "quench_ps": 14.1, "structure_from_learned_potential": {"lattice_angstrom": [[10.99, 0.0, 0.0], [0.0, 10.99, 0.0], [0.0, 0.0, 32.209]], "sites_fractional": [["Si", 0.0326, 0.003, 0.434], ["Si", 0.2339, 0.2238, 0.4266], ["Si", 0.0208, 0.5323, 0.4249], ["Si", 0.2499, 0.7179, 0.4272], ["Si", 0.5183, 0.0276, 0.4304], ["Si", 0.7449, 0.2101, 0.4382], ["Si", 0.5226, 0.5243, 0.4303], ["Si", 0.7256, 0.738, 0.4203], ["Ge", 0.1193, 0.3701, 0.3866], ["Si", 0.3816, 0.1292, 0.3851], ["Ge", 0.1352, 0.8671, 0.3882], ["Si", 0.3832, 0.6162, 0.3827], ["Ge", 0.6349, 0.3663, 0.3938], ["Si", 0.8819, 0.113, 0.3907], ["Ge", 0.6116, 0.8804, 0.3833], ["Si", 0.8789, 0.6335, 0.3827], ["Si", 0.9936, 0.244, 0.3434], ["Ge", 0.2544, 0.0, 0.3426], ["Si", 0.0037, 0.7555, 0.3414], ["Ge", 0.2496, 0.4956, 0.3414], ["Si", 0.5054, 0.2558, 0.3437], ["Ge", 0.7531, 0.0012, 0.3425], ["Si", 0.4952, 0.7489, 0.34], ["Ge", 0.7507, 0.496, 0.3437], ["Si", 0.1236, 0.1264, 0.2986], ["Si", 0.3764, 0.3736, 0.2986], ["Si", 0.1236, 0.6264, 0.2986], ["Si", 0.3764, 0.8736, 0.2986], ["Si", 0.6236, 0.1264, 0.2986], ["Si", 0.8764, 0.3736, 0.2986], ["Si", 0.6236, 0.6264, 0.2986], ["Si", 0.8764, 0.8736, 0.2986], ["Si", 0.9986, 0.0014, 0.2568], ["Si", 0.2514, 0.2486, 0.2568], ["Si", 0.9986, 0.5014, 0.2568], ["Si", 0.2514, 0.7486, 0.2568], ["Si", 0.4986, 0.0014, 0.2568], ["Si", 0.7514, 0.2486, 0.2568], ["Si", 0.4986, 0.5014, 0.2568], ["Si", 0.7514, 0.7486, 0.2568], ["Ge", 0.1236, 0.3736, 0.2142], ["Si", 0.3764, 0.1264, 0.2142], ["Ge", 0.1236, 0.8736, 0.2142], ["Si", 0.3764, 0.6264, 0.2142], ["Ge", 0.6236, 0.3736, 0.2142], ["Si", 0.8764, 0.1264, 0.2142], ["Ge", 0.6236, 0.8736, 0.2142], ["Si", 0.8764, 0.6264, 0.2142], ["Si", 0.9986, 0.2486, 0.1706], ["Ge", 0.2514, 0.0014, 0.1706], ["Si", 0.9986, 0.7486, 0.1706], ["Ge", 0.2514, 0.5014, 0.1706], ["Si", 0.4986, 0.2486, 0.1706], ["Ge", 0.7514, 0.0014, 0.1706], ["Si", 0.4986, 0.7486, 0.1706], ["Ge", 0.7514, 0.5014, 0.1706], ["Si", 0.1236, 0.1264, 0.128], ["Si", 0.3764, 0.3736, 0.128], ["Si", 0.1236, 0.6264, 0.128], ["Si", 0.3764, 0.8736, 0.128], ["Si", 0.6236, 0.1264, 0.128], ["Si", 0.8764, 0.3736, 0.128], ["Si", 0.6236, 0.6264, 0.128], ["Si", 0.8764, 0.8736, 0.128], ["Si", 0.9994, 0.9983, 0.0851], ["Si", 0.249, 0.2525, 0.0869], ["Si", 0.9942, 0.5042, 0.087], ["Si", 0.2496, 0.7506, 0.0843], ["Si", 0.4997, 0.9972, 0.0854], ["Si", 0.753, 0.2505, 0.0868], ["Si", 0.4974, 0.499, 0.0861], ["Si", 0.7451, 0.7578, 0.0852], ["Ge", 0.115, 0.3736, 0.0456], ["Si", 0.3748, 0.1267, 0.0463], ["Ge", 0.1212, 0.8733, 0.0387], ["Si", 0.371, 0.6188, 0.0429], ["Ge", 0.6269, 0.3741, 0.0439], ["Si", 0.8767, 0.1278, 0.0445], ["Ge", 0.616, 0.8725, 0.0375], ["Si", 0.8761, 0.6375, 0.0453], ["Si", 0.011, 0.2363, 0.002], ["Ge", 0.2362, 0.0309, 0.9979], ["Si", 0.0075, 0.7297, 0.9973], ["Ge", 0.2235, 0.5067, 0.9987], ["Si", 0.5106, 0.2324, 0.0048], ["Ge", 0.7364, 0.0295, 0.9976], ["Si", 0.5027, 0.7192, 0.9985], ["Ge", 0.7367, 0.5301, 0.0024], ["O", 0.9092, 0.5993, 0.6008], ["La", 0.7372, 0.7894, 0.597], ["O", 0.6284, 0.1178, 0.4478], ["La", 0.2919, 0.6053, 0.8333], ["O", 0.5847, 0.7557, 0.8361], ["O", 0.6242, 0.2941, 0.5715], ["O", 0.6313, 0.8583, 0.9142], ["O", 0.9173, 0.8507, 0.5584], ["O", 0.6567, 0.0952, 0.6225], ["O", 0.4237, 0.7554, 0.958], ["O", 0.4329, 0.7004, 0.5516], ["O", 0.6774, 0.5986, 0.6347], ["O", 0.3848, 0.6326, 0.675], ["O", 0.6113, 0.141, 0.9816], ["La", 0.6094, 0.3895, 0.9237], ["O", 0.1225, 0.149, 0.9836], ["O", 0.3492, 0.7908, 0.8743], ["La", 0.7215, 0.1159, 0.5555], ["O", 0.3427, 0.3683, 0.6689], ["La", 0.151, 0.223, 0.6028], ["O", 0.1639, 0.761, 0.8022], ["O", 0.8233, 0.5885, 0.7585], ["O", 0.7279, 0.2522, 0.8882], ["O", 0.2618, 0.196, 0.8452], ["O", 0.3199, 0.7426, 0.4703], ["La", 0.8244, 0.8418, 0.744], ["La", 0.9735, 0.2213, 0.704], ["O", 0.8899, 0.3054, 0.7643], ["O", 0.8485, 0.792, 0.6678], ["Zr", 0.5661, 0.6676, 0.6795], ["O", 0.0866, 0.416, 0.6345], ["O", 0.8368, 0.3918, 0.6858], ["La", 0.5515, 0.7864, 0.5011], ["O", 0.4419, 0.3068, 0.9687], ["O", 0.0918, 0.6349, 0.5315], ["O", 0.3502, 0.1709, 0.5833], ["Zr", 0.289, 0.1161, 0.7213], ["O", 0.6077, 0.7889, 0.7247], ["O", 0.1243, 0.1471, 0.7546], ["La", 0.9886, 0.6298, 0.8123], ["O", 0.9253, 0.3853, 0.5555], ["O", 0.8638, 0.0515, 0.6996], ["O", 0.9555, 0.1341, 0.8273], ["O", 0.0374, 0.9412, 0.8834], ["O", 0.1364, 0.621, 0.4398], ["O", 0.8109, 0.2296, 0.4831], ["Zr", 0.0528, 0.9712, 0.5465], ["La", 0.6453, 0.5604, 0.8249], ["La", 0.0917, 0.2898, 0.8103], ["O", 0.761, 0.8073, 0.463], ["O", 0.2059, 0.8393, 0.6604], ["La", 0.3234, 0.1016, 0.5169], ["O", 0.2297, 0.5978, 0.6012], ["O", 0.1606, 0.1294, 0.6721], ["O", 0.7979, 0.0221, 0.9474], ["O", 0.0358, 0.8684, 0.734], ["O", 0.1089, 0.6248, 0.9833], ["O", 0.0004, 0.0621, 0.599], ["La", 0.231, 0.7582, 0.7296], ["O", 0.7893, 0.4906, 0.9526], ["La", 0.9154, 0.7144, 0.5016], ["O", 0.3854, 0.6463, 0.7692], ["La", 0.9971, 0.4893, 0.9209], ["La", 0.2662, 0.2461, 0.9192], ["O", 0.2835, 0.0187, 0.9454], ["Zr", 0.0594, 0.5134, 0.5758], ["O", 0.4558, 0.9793, 0.4732], ["O", 0.9585, 0.7771, 0.9532], ["O", 0.1012, 0.6413, 0.8811], ["O", 0.2171, 0.4398, 0.9486], ["O", 0.1268, 0.5835, 0.6986], ["O", 0.0633, 0.3184, 0.8849], ["La", 0.4179, 0.4473, 0.7435], ["La", 0.7509, 0.1562, 0.8052], ["O", 0.1313, 0.1169, 0.4419], ["La", 0.493, 0.2418, 0.6277], ["La", 0.3013, 0.5683, 0.5172], ["La", 0.0236, 0.3068, 0.4961], ["O", 0.1453, 0.4903, 0.8004], ["O", 0.1161, 0.1419, 0.5317], ["La", 0.5089, 0.896, 0.7878], ["O", 0.5497, 0.8215, 0.6413], ["O", 0.764, 0.0159, 0.8629], ["La", 0.08, 0.9587, 0.8043], ["O", 0.3197, 0.9596, 0.7514], ["O", 0.6255, 0.6352, 0.4379], ["Zr", 0.7588, 0.426, 0.741], ["O", 0.955, 0.4966, 0.4683], ["O", 0.826, 0.587, 0.8592], ["O", 0.5402, 0.5621, 0.8886], ["O", 0.0077, 0.946, 0.4806], ["La", 0.1726, 0.8211, 0.9158], ["O", 0.2219, 0.9258, 0.5573], ["O", 0.3648, 0.2408, 0.7613], ["La", 0.0216, 0.9336, 0.6615], ["La", 0.6013, 0.0698, 0.901], ["Zr", 0.4242, 0.2431, 0.8248], ["La", 0.737, 0.4758, 0.5725], ["La", 0.9234, 0.146, 0.9004], ["O", 0.5316, 0.0903, 0.8265], ["La", 0.3403, 0.7978, 0.6078], ["O", 0.727, 0.6607, 0.5381], ["O", 0.4637, 0.2584, 0.8877], ["O", 0.6354, 0.9309, 0.5482], ["Zr", 0.2396, 0.5134, 0.656], ["O", 0.6085, 0.6226, 0.9834], ["O", 0.9482, 0.2947, 0.9621], ["La", 0.6313, 0.9933, 0.6831], ["O", 0.6457, 0.3498, 0.7838], ["O", 0.1714, 0.3906, 0.5468], ["O", 0.9033, 0.8306, 0.8119], ["O", 0.6008, 0.5094, 0.7159], ["La", 0.9197, 0.5847, 0.6702], ["O", 0.679, 0.9967, 0.7614], ["O", 0.4296, 0.4298, 0.8173], ["O", 0.2769, 0.2694, 0.4721], ["La", 0.8349, 0.8335, 0.8864], ["O", 0.4643, 0.5053, 0.4755], ["O", 0.452, 0.1075, 0.6854], ["Zr", 0.5073, 0.7411, 0.8989]]}, "structure_after_r2scan": {"lattice_angstrom": [[10.99, 0.0, 0.0], [0.0, 10.99, 0.0], [0.0, 0.0, 32.209]], "sites_fractional": [["Si", 0.0334, 0.007, 0.4323], ["Si", 0.2336, 0.2274, 0.4244], ["Si", 0.0204, 0.5347, 0.4229], ["Si", 0.2508, 0.7196, 0.4249], ["Si", 0.5202, 0.0305, 0.4288], ["Si", 0.7497, 0.2134, 0.4346], ["Si", 0.5247, 0.5265, 0.429], ["Si", 0.7279, 0.7372, 0.4186], ["Ge", 0.1189, 0.3723, 0.3853], ["Si", 0.3822, 0.1311, 0.384], ["Ge", 0.1363, 0.8695, 0.3873], ["Si", 0.3848, 0.617, 0.3818], ["Ge", 0.6368, 0.369, 0.3931], ["Si", 0.8833, 0.1125, 0.3889], ["Ge", 0.6112, 0.8793, 0.3826], ["Si", 0.8796, 0.6345, 0.3806], ["Si", 0.9945, 0.2443, 0.3424], ["Ge", 0.2552, 0.0018, 0.3417], ["Si", 0.0053, 0.7572, 0.3404], ["Ge", 0.2504, 0.4969, 0.3407], ["Si", 0.5069, 0.2572, 0.3429], ["Ge", 0.7526, 0.0009, 0.3418], ["Si", 0.4954, 0.7489, 0.3393], ["Ge", 0.7508, 0.4969, 0.3425], ["Si", 0.1236, 0.1264, 0.2986], ["Si", 0.3764, 0.3736, 0.2986], ["Si", 0.1236, 0.6264, 0.2986], ["Si", 0.3764, 0.8736, 0.2986], ["Si", 0.6236, 0.1264, 0.2986], ["Si", 0.8764, 0.3736, 0.2986], ["Si", 0.6236, 0.6264, 0.2986], ["Si", 0.8764, 0.8736, 0.2986], ["Si", 0.9986, 0.0014, 0.2568], ["Si", 0.2514, 0.2486, 0.2568], ["Si", 0.9986, 0.5014, 0.2568], ["Si", 0.2514, 0.7486, 0.2568], ["Si", 0.4986, 0.0014, 0.2568], ["Si", 0.7514, 0.2486, 0.2568], ["Si", 0.4986, 0.5014, 0.2568], ["Si", 0.7514, 0.7486, 0.2568], ["Ge", 0.1236, 0.3736, 0.2142], ["Si", 0.3764, 0.1264, 0.2142], ["Ge", 0.1236, 0.8736, 0.2142], ["Si", 0.3764, 0.6264, 0.2142], ["Ge", 0.6236, 0.3736, 0.2142], ["Si", 0.8764, 0.1264, 0.2142], ["Ge", 0.6236, 0.8736, 0.2142], ["Si", 0.8764, 0.6264, 0.2142], ["Si", 0.9986, 0.2486, 0.1706], ["Ge", 0.2514, 0.0014, 0.1706], ["Si", 0.9986, 0.7486, 0.1706], ["Ge", 0.2514, 0.5014, 0.1706], ["Si", 0.4986, 0.2486, 0.1706], ["Ge", 0.7514, 0.0014, 0.1706], ["Si", 0.4986, 0.7486, 0.1706], ["Ge", 0.7514, 0.5014, 0.1706], ["Si", 0.1236, 0.1264, 0.128], ["Si", 0.3764, 0.3736, 0.128], ["Si", 0.1236, 0.6264, 0.128], ["Si", 0.3764, 0.8736, 0.128], ["Si", 0.6236, 0.1264, 0.128], ["Si", 0.8764, 0.3736, 0.128], ["Si", 0.6236, 0.6264, 0.128], ["Si", 0.8764, 0.8736, 0.128], ["Si", 0.999, 0.9983, 0.085], ["Si", 0.2483, 0.2528, 0.0871], ["Si", 0.9948, 0.5036, 0.0869], ["Si", 0.2487, 0.7504, 0.0842], ["Si", 0.4998, 0.9966, 0.0856], ["Si", 0.7519, 0.2518, 0.0867], ["Si", 0.4975, 0.4986, 0.086], ["Si", 0.7453, 0.7577, 0.0849], ["Ge", 0.1154, 0.3735, 0.0452], ["Si", 0.3733, 0.1255, 0.047], ["Ge", 0.1201, 0.8726, 0.0383], ["Si", 0.3705, 0.6184, 0.0432], ["Ge", 0.6262, 0.3747, 0.0433], ["Si", 0.8767, 0.1295, 0.0448], ["Ge", 0.6158, 0.8736, 0.0371], ["Si", 0.8755, 0.6351, 0.0449], ["Si", 0.0105, 0.2365, 0.0017], ["Ge", 0.2354, 0.03, 0.9984], ["Si", 0.0073, 0.7275, 0.997], ["Ge", 0.2244, 0.5066, 0.9985], ["Si", 0.508, 0.2314, 0.0056], ["Ge", 0.7356, 0.0318, 0.9985], ["Si", 0.5024, 0.7193, 0.9992], ["Ge", 0.736, 0.5301, 0.0013], ["O", 0.9194, 0.6015, 0.5999], ["La", 0.756, 0.7892, 0.5979], ["O", 0.6335, 0.1204, 0.442], ["La", 0.2986, 0.601, 0.8322], ["O", 0.5864, 0.7419, 0.8372], ["O", 0.6391, 0.2997, 0.5734], ["O", 0.6355, 0.85, 0.9138], ["O", 0.9364, 0.8512, 0.559], ["O", 0.6628, 0.1032, 0.6262], ["O", 0.4231, 0.7558, 0.9587], ["O", 0.4457, 0.7114, 0.5491], ["O", 0.6798, 0.6008, 0.6303], ["O", 0.3953, 0.6432, 0.6713], ["O", 0.609, 0.141, 0.9817], ["La", 0.6097, 0.3766, 0.9257], ["O", 0.1208, 0.1473, 0.9834], ["O", 0.3539, 0.7821, 0.8756], ["La", 0.7481, 0.1222, 0.5632], ["O", 0.3578, 0.3781, 0.6698], ["La", 0.1533, 0.228, 0.6026], ["O", 0.1738, 0.7596, 0.8009], ["O", 0.8441, 0.5891, 0.7527], ["O", 0.7294, 0.25, 0.8857], ["O", 0.2564, 0.1813, 0.8465], ["O", 0.3196, 0.7465, 0.4679], ["La", 0.836, 0.8448, 0.7413], ["La", 0.9753, 0.2101, 0.706], ["O", 0.89, 0.3032, 0.7656], ["O", 0.8653, 0.7844, 0.6669], ["Zr", 0.5765, 0.6674, 0.6777], ["O", 0.1, 0.4245, 0.6328], ["O", 0.8518, 0.3865, 0.6857], ["La", 0.572, 0.802, 0.5024], ["O", 0.4375, 0.3036, 0.9695], ["O", 0.1008, 0.6382, 0.5295], ["O", 0.3545, 0.1895, 0.5832], ["Zr", 0.2932, 0.1127, 0.7215], ["O", 0.6174, 0.7862, 0.7241], ["O", 0.1284, 0.1392, 0.7558], ["La", 0.9963, 0.6309, 0.8105], ["O", 0.935, 0.3878, 0.5551], ["O", 0.8658, 0.0409, 0.6984], ["O", 0.9555, 0.1318, 0.8279], ["O", 0.0414, 0.9374, 0.884], ["O", 0.1356, 0.6245, 0.4366], ["O", 0.818, 0.237, 0.4784], ["Zr", 0.0633, 0.9775, 0.5452], ["La", 0.6531, 0.5478, 0.8292], ["La", 0.093, 0.2872, 0.8109], ["O", 0.7708, 0.8091, 0.4599], ["O", 0.2165, 0.8437, 0.659], ["La", 0.3329, 0.1173, 0.5172], ["O", 0.2441, 0.6009, 0.5987], ["O", 0.1625, 0.1321, 0.6721], ["O", 0.795, 0.0228, 0.9481], ["O", 0.0486, 0.869, 0.7316], ["O", 0.1112, 0.6252, 0.9827], ["O", 0.9958, 0.0717, 0.596], ["La", 0.2435, 0.7595, 0.7288], ["O", 0.7867, 0.4888, 0.9515], ["La", 0.9265, 0.7221, 0.5004], ["O", 0.395, 0.6358, 0.7681], ["La", 0.9977, 0.4901, 0.9196], ["La", 0.2646, 0.242, 0.9208], ["O", 0.282, 0.016, 0.946], ["Zr", 0.0704, 0.5177, 0.5745], ["O", 0.4625, 0.988, 0.473], ["O", 0.9574, 0.7706, 0.9525], ["O", 0.105, 0.6411, 0.8807], ["O", 0.2199, 0.4404, 0.9484], ["O", 0.1422, 0.5867, 0.6975], ["O", 0.0647, 0.3177, 0.885], ["La", 0.4377, 0.4377, 0.7452], ["La", 0.7503, 0.157, 0.807], ["O", 0.1285, 0.1236, 0.4386], ["La", 0.5009, 0.2523, 0.6283], ["La", 0.3098, 0.5792, 0.5166], ["La", 0.0294, 0.3135, 0.4948], ["O", 0.147, 0.4872, 0.8009], ["O", 0.1232, 0.1485, 0.53], ["La", 0.521, 0.8875, 0.7884], ["O", 0.5623, 0.8264, 0.6409], ["O", 0.7661, 0.0102, 0.8633], ["La", 0.0864, 0.9566, 0.8061], ["O", 0.3386, 0.9558, 0.7492], ["O", 0.6285, 0.636, 0.4373], ["Zr", 0.7692, 0.4291, 0.7391], ["O", 0.9548, 0.5029, 0.4665], ["O", 0.8375, 0.588, 0.8593], ["O", 0.5423, 0.5518, 0.8909], ["O", 0.0135, 0.9507, 0.4794], ["La", 0.1782, 0.8158, 0.917], ["O", 0.2328, 0.9388, 0.5584], ["O", 0.3656, 0.2352, 0.7622], ["La", 0.032, 0.9304, 0.659], ["La", 0.6029, 0.0602, 0.9016], ["Zr", 0.4179, 0.2311, 0.8268], ["La", 0.7464, 0.4819, 0.5701], ["La", 0.9263, 0.1415, 0.9007], ["O", 0.5318, 0.0828, 0.8272], ["La", 0.3554, 0.8016, 0.6074], ["O", 0.7393, 0.6716, 0.5363], ["O", 0.4618, 0.2458, 0.8893], ["O", 0.6595, 0.94, 0.549], ["Zr", 0.2549, 0.5196, 0.6548], ["O", 0.6082, 0.6242, 0.983], ["O", 0.9481, 0.2934, 0.9615], ["La", 0.6251, 0.9955, 0.6849], ["O", 0.646, 0.3619, 0.7814], ["O", 0.1792, 0.3967, 0.5442], ["O", 0.9106, 0.8311, 0.8103], ["O", 0.6137, 0.5053, 0.7108], ["La", 0.9393, 0.5791, 0.6702], ["O", 0.6839, 0.9979, 0.7619], ["O", 0.4258, 0.4161, 0.8199], ["O", 0.2772, 0.2735, 0.4695], ["La", 0.8403, 0.8266, 0.8858], ["O", 0.4648, 0.5007, 0.4733], ["O", 0.4515, 0.116, 0.6845], ["Zr", 0.5104, 0.7313, 0.9007]]}, "definitions": "The barrier for holes is the channel's valence edge less the insulator's, and that for electrons is the insulator's conduction edge less the channel's. By our own rule, the glass's valence edge passes over one filled level for every 20 anions, which in oxides usually puts it 0.2 to 0.7 eV under the highest, and with nitrogen can put it further. Its conduction edge passes over up to as many empty levels that are spread over fewer than ten atoms.", "run_times": ["r²SCAN and HSE06 on the channel's crystal in our DFT code (8 atoms): 120 s on 16 vCPUs (Intel Xeon).", "melt, quench and vibrations of the glass with PET-MAD, 6 runs (91 atoms): 1,679 to 1,784 s each on 4 vCPUs (AMD EPYC).", "r²SCAN relaxation of the glass in our DFT code, 6 runs (91 atoms): 136 to 759 s each on 16 vCPUs (AMD EPYC, Intel Xeon).", "levels of the glass in our DFT code, once with HSE06 and twice with dielectric-dependent PBE0, 6 runs (91 atoms): 269 to 463 s each on 16 vCPUs (AMD EPYC, Intel Xeon).", "melt and quench of the insulator on the channel with PET-MAD, 10 runs (208 atoms): 804 to 1,732 s each on 16 vCPUs (AMD EPYC, Intel Xeon).", "r²SCAN relaxation of the stack in our DFT code, 10 runs (208 atoms): 160 to 319 s each on 16 vCPUs (AMD EPYC, Intel Xeon)."]}